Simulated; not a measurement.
{"formula": "KCu2H3P2O8F2", "space_group": "C2/m", "property": "relaxed structure and formation energy", "method": {"name": "r²SCAN+U (U = 3 eV on Cu)", "program": "dft", "known_error": "On oxides, oxysalts and halides of mono- and divalent Cu in our tests, each left out of the fit of its elements' energies, it missed measured formation enthalpies by 0.02 eV per atom on average. Its competing phases and elements may have used one too. Put on one zero, their energies agreed within 0.13 meV per atom in nine of ten, but about one magnetic run in fifty ended in another state."}, "notes": ["A learned potential took the relaxation's first steps, and DFT finished it. No distortion of lower symmetry was looked for, except any that an order of spins or orbitals brings, so the crystal may be unstable against one.", "The hull is built from a list of measured and predicted phases of these elements, in the same method. Most of those were relaxed by a learned potential and then loosely by DFT, which in a few left the potential's cell as it was.", "The energies of the metals with a U, and of O₂, F₂ and Cl₂, each have a shift that is fitted to measured formation enthalpies.", "A label such as H1 counts that element's sites, in the structure's order.", "Our list of phases has no other structure of this formula, so none was compared.", "In our tests on ten oxides and oxychlorides of divalent Cu, the gap in r²SCAN with a U missed measured ones by 0.4 eV on average, and was from 1.0 too narrow to 0.4 too wide.", "r²SCAN+U can choose the wrong magnetic order, or give one to a crystal that really has none."], "caution": "Some of these results are doubtful; see the notes after them.", "values": {"formation_energy_eV_per_atom": -1.905, "energy_above_hull_meV_per_atom": 2, "band_gap_eV": 2.48, "gap_is_direct": false, "least_direct_gap_eV": 2.54, "density_g_per_cm3": 3.32, "volume_Å3_per_atom": 11.02, "magnetic_order": "antiferromagnetic", "kind_of_order_is_decided_in_this_method": false, "net_moment_μB_per_formula_unit": 0.0, "dimensions_of_bonding": 3, "is_polar": false, "nearest_neighbours_Å": {"H–O": 0.97, "P–O": 1.5, "P–F": 1.61, "Cu–O": 1.95, "K–O": 2.75}, "neighbours": {"K": "6 O (4 at 2.75 and 2 at 2.76 Å) and 2 F at 2.84 Å", "Cu": "6 O (2 at 1.95, 2 at 2.02 and 2 at 2.36 Å) [CuO₆ octahedron, uneven bonds, angles 84 to 96°]", "H1": "2 O at 1.21 Å (180° apart)", "H2": "1 O at 0.97 Å, facing 1 F at 2.07 Å (O–H···F 174°)", "P": "3 O (1 at 1.50 and 2 at 1.52 Å) and 1 F at 1.61 Å", "O1": "2 H at 0.97 and 1.21 Å (107° apart) and 2 Cu at 2.02 Å (Cu–O–Cu 104°)", "O2": "1 P at 1.50 Å, 2 Cu at 2.36 Å and 1 K at 2.76 Å", "O3": "1 P at 1.52 Å, 1 Cu at 1.95 Å (P–O–Cu 123°) and 1 K at 2.75 Å", "F": "1 P at 1.61 Å and 1 K at 2.84 Å"}, "shortest_distances_of_other_pairs_Å": {"Cu–Cu": 3.18, "K–Cu": 3.82}, "lowest_mixture_of_other_formulas": [{"formula": "CuHPO4", "space_group": "R-3", "share_of_atoms": 0.518, "formation_energy_eV_per_atom": -1.747, "structure_is_from": "the Materials Project"}, {"formula": "K(H3PO4)(H2PO4)", "space_group": "P2_1/c", "share_of_atoms": 0.296, "formation_energy_eV_per_atom": -1.868, "structure_is_from": "the Materials Project"}, {"formula": "KCuF3", "space_group": "I4/mcm", "share_of_atoms": 0.185, "formation_energy_eV_per_atom": -2.417, "structure_is_from": "the Materials Project"}], "energy_above_that_mixture_meV_per_atom": 2}, "structure": {"cell": {"a": 9.064, "b": 6.356, "c": 7.802, "beta": 118.01}, "sites": [["K", "2a", 0, 0, 0], ["Cu", "4f", 0.25, 0.25, 0.5], ["H", "2c", 0, 0, 0.5], ["H", "4i", 0.1959, 0, 0.7084], ["P", "4i", 0.4347, 0, 0.2394], ["O", "4i", 0.1509, 0, 0.5688], ["O", "4i", 0.3129, 0, 0.3196], ["O", "8j", 0.0349, 0.299, 0.2715], ["F", "4i", 0.317, 0, 0.0083]], "relaxed_in": "r²SCAN+U (U = 3 eV on Cu)", "before_relaxation": {"source": "a calculated one from the Materials Project", "space_group": "C2/m", "cell": {"a": 9.187, "b": 6.493, "c": 7.98, "beta": 119.12}, "sites": [["K", "2a", 0, 0, 0], ["Cu", "4f", 0.25, 0.25, 0.5], ["H", "2c", 0, 0, 0.5], ["H", "4i", 0.204, 0, 0.7062], ["P", "4i", 0.4348, 0, 0.2399], ["O", "4i", 0.1514, 0, 0.5656], ["O", "4i", 0.3113, 0, 0.3134], ["O", "8j", 0.0345, 0.3005, 0.2722], ["F", "4i", 0.3191, 0, 0.0073]]}}, "notes_on_the_results": {"notes": ["The lowest orders that were compared lie within 1 meV per magnetic atom of each other, so in this method the crystal would order only below about 10 K, if at all, unless other pairs of spins couple more strongly.", "The formation energy is relative to bcc K, Cu's fitted energy, H₂ molecules, black P (measured enthalpies usually start from red P or else from white P, which lies higher), O₂'s fitted energy and F₂'s fitted energy.", "The relaxed crystal is itself among the listed phases, one from the Materials Project, and the Materials Project or the COD lists a sample in its space group.", "The magnetic order is undecided, since the lowest states are too close to rank with confidence.", "The gap depends on the order: in r²SCAN+U and on the same k-points, another state, with a net moment of 2.0 μB per formula unit, has a gap that is 0.27 eV narrower.", "Occupations of the d shells' natural orbitals, out of 1 for each spin, with U = 3 eV on Cu: Cu, majority 1.00 × 3, 0.99 × 2 and minority 1.00 × 3, 0.99, 0.26.", "The electrons with a U may settle in several states, and this is the lowest that a search found in this cell.", "The band gap is indirect, from Γ to the zone-boundary point k = (0.5, 0.5, 0). The least direct gap lies at the zone-boundary point k = (0, 0, 0.5). Here k is in the reciprocal axes of the conventional cell."]}, "run_times": {"relaxation_and_ground_state": ["The learned potential PET-MAD, first guess at the structure, which DFT may not use (18 atoms): 12 s on 4 vCPUs (AMD EPYC).", "r²SCAN+U single point, 9 runs (18 atoms): from 9 s (48 k-points, light settings) to 24 s (48 k-points, spin-polarised) on 4 vCPUs, summing to 2.3 min.", "r²SCAN+U single point, 12 runs (spin-polarised): from 8 s (18 atoms, 48 k-points) to 56 s (72 atoms, 16 k-points, light settings) on 16 vCPUs, summing to 3.1 min.", "r²SCAN+U search for the lowest filling of the orbitals, 2 runs (18 atoms, 16 k-points, spin-polarised, light settings): 13 to 16 s each on 4 vCPUs.", "r²SCAN+U relaxation (18 atoms, 48 k-points, spin-polarised, 7 steps): 33 s on 4 vCPUs (Intel Xeon 6975P-C).", "r²SCAN+U single point with band energies (18 atoms, 192 k-points, bands at 189 k-points, spin-polarised): 29 s on 16 vCPUs (AMD EPYC).", "r²SCAN+U single point with band energies (18 atoms, 192 k-points, bands at 85 k-points, spin-polarised): 67 s on 4 vCPUs (Intel Xeon 6975P-C).", "r²SCAN+U single point with band energies (18 atoms, 192 k-points, bands at 34 k-points, spin-polarised): 4 s on one H100 GPU.", "Together these used 76 vCPU-minutes and 4 s of an H100."]}}